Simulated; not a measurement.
{"material": "amorphous Si₂₅Te₇₅", "nominal_atomic_percent": {"Si": 25.0, "Te": 75.0}, "how_its_cells_were_made": "A learned potential (a NEP) cooled 6 melts of about 100 atoms (starting temperature 1200 K) at 0.7 K/ps, under 0.3 GPa, and another, PET-MAD, annealed them. VASP, in r²SCAN+rVV10 without spin, then relaxed each glass's atoms and volume at 0 K. The melts were cooled under a load, which was chosen to bring six trial glasses near their measured densities. So fast a quench leaves more disorder than a real glass has, and the composition may really crystallise or unmix.", "cell": "Number 2 of 6. One cell's values scatter about the glass's.", "atoms_in_the_cell": {"Si": 25, "Te": 75}, "structure": {"method": "A learned potential's quench, last relaxed in r²SCAN+rVV10 by our DFT code.", "cubic_cell_side_angstrom": 15.342, "positions_angstrom": {"Si": [[1.76, 12.89, 11.6], [14.71, 8.88, 2.28], [5.39, 13.88, 4.31], [0.06, 1.67, 4.65], [9.11, 8.44, 7.99], [0.46, 14.05, 15.02], [14.06, 4.43, 10.88], [6.17, 5.77, 8.67], [11.75, 2.75, 3.52], [2.98, 5.84, 7.45], [13.07, 1.06, 9.55], [5.73, 6.25, 0.86], [15.27, 1.66, 8.91], [6.97, 1.41, 11.74], [8.62, 4.77, 2.74], [1.69, 14.35, 3.68], [6.58, 13.42, 1.31], [1.88, 6.75, 2.15], [3.38, 6.04, 0.51], [12.63, 7.85, 9.53], [7.6, 11.81, 8.46], [12.87, 7.19, 13.05], [9.19, 12.02, 14.89], [11.72, 10.06, 0.08], [8.53, 15.06, 6.32]], "Te": [[5.18, 6.68, 10.75], [0.44, 11.98, 13.53], [13.22, 1.61, 14.89], [8.58, 14.93, 11.24], [8.09, 9.16, 5.85], [8.74, 0.23, 3.86], [1.26, 6.94, 5.98], [6.02, 1.43, 14.1], [14.84, 6.6, 1.25], [9.85, 10.76, 1.65], [0.85, 3.1, 10.75], [14.2, 3.15, 2.99], [2.37, 1.43, 3.65], [0.37, 11.08, 6.01], [8.57, 4.24, 5.18], [3.21, 10.91, 11.03], [2.54, 6.73, 9.8], [6.82, 12.0, 3.4], [3.87, 12.23, 8.7], [2.51, 5.06, 3.84], [8.65, 6.04, 8.7], [1.47, 9.29, 7.77], [14.78, 14.57, 4.84], [8.97, 7.26, 2.4], [8.13, 3.65, 11.35], [5.3, 0.04, 2.25], [5.88, 10.48, 7.16], [9.5, 12.87, 7.16], [14.72, 8.75, 12.36], [2.69, 6.97, 13.63], [12.92, 8.5, 4.01], [15.29, 3.18, 6.79], [4.54, 8.91, 14.16], [11.5, 7.91, 7.31], [11.98, 11.02, 4.55], [1.66, 15.26, 8.41], [11.52, 7.56, 15.16], [11.31, 4.41, 5.36], [12.13, 0.36, 7.31], [13.44, 10.12, 10.33], [9.66, 1.56, 7.65], [14.1, 4.99, 13.34], [7.27, 11.1, 13.52], [14.57, 6.25, 9.18], [8.89, 10.11, 9.87], [5.19, 6.61, 6.52], [11.17, 11.51, 13.41], [11.97, 3.26, 10.07], [2.83, 3.58, 0.45], [1.83, 9.19, 2.85], [10.45, 3.51, 1.48], [11.07, 6.94, 11.3], [5.99, 14.99, 6.49], [8.65, 14.4, 0.19], [13.98, 10.84, 0.88], [4.32, 3.55, 13.41], [8.71, 4.66, 13.79], [13.61, 14.54, 0.81], [0.18, 13.29, 9.62], [1.92, 13.05, 1.51], [5.92, 3.22, 8.16], [6.33, 7.97, 2.61], [12.87, 14.72, 11.46], [4.87, 1.6, 10.24], [3.19, 12.92, 5.14], [2.93, 3.27, 7.23], [11.17, 0.77, 13.13], [6.98, 6.92, 14.07], [5.16, 12.29, 14.87], [6.29, 13.35, 10.02], [6.39, 4.01, 1.85], [0.98, 0.73, 13.61], [13.18, 11.56, 6.99], [11.46, 0.23, 3.7], [3.2, 14.79, 12.43]]}}, "density": {"method": "The volume that VASP's r²SCAN+rVV10 gave after the learned potential's quench.", "known_error": "It was about 4% under the measured density in 32 chalcogenide glasses and films.", "g_per_cm3": 4.72}, "thermal_conductivity": {"method": "Calculated by the harmonic theory of Allen and Feldman, in r²SCAN+rVV10 without spin, by our plane-wave PAW DFT code. That relaxed the cell's atoms again at its volume, to 0.003 eV/Å, and found its force constants by perturbation theory, at 300 eV and Γ. They were interpolated to 4×4×4 wavevectors. The long-ranged forces of the Born charges are left out in this cell, where the filled and empty levels at that k-point, which may be a defect's, lie within 0.5 eV, and the levels there are smeared by 0.05 eV. A mode's diffusivity sums its couplings to the others by the heat flux, and we gave that sum's delta function a Gaussian's standard deviation of 0.3 meV, which is four spacings of the lower half of the modes. The modes have Bose–Einstein statistics, and the structure is frozen at every temperature. Anharmonicity, the long free paths of sound waves, any electrons' heat and a film's interfaces are left out.", "known_error": "It usually reads low, and it failed its check on changes. For about 35 chalcogenide glasses and films at room temperature, it gave a median of about 0.75 of the measured value, and 0.6 to 1.15 for eight in ten. Most bulk selenides read about 0.7, as did Ge₂Sb₂Te₅, the best-measured film, while one laboratory's films and two Te-rich glasses mostly read high. It followed the changes among bulk Ge–Ga–Se glasses, but among like tellurides it did worse than assuming none. Other temperatures are unchecked, and many such glasses soften or crystallise below 600 K.", "at_300_k_w_per_m_k": 0.113, "along_x_y_and_z_at_300_k_w_per_m_k": [0.118, 0.106, 0.115], "by_temperature_w_per_m_k": {"100 K": 0.104, "150 K": 0.109, "200 K": 0.111, "250 K": 0.112, "300 K": 0.113, "400 K": 0.114, "500 K": 0.114, "600 K": 0.115}}, "run_times": ["r²SCAN+rVV10 relaxation, perturbation theory and Allen–Feldman sums in our DFT code (100 atoms): 2,372 s on 16 vCPUs (AMD EPYC)."]}